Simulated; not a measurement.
{"formula": "PtC10N2H8Br2Cl2", "space_group": "P-1", "property": "relaxed structure and formation energy", "method": {"name": "r²SCAN+rVV10", "program": "dft", "known_error": "On molecular and organic crystals with hydrogen in our tests, none with a Hubbard U, it put 14 formation energies 0.1 eV per atom below their measured enthalpies, and made volumes 5% too small, on average. Its competing phases and elements may have used any of our builds. Put on one zero, their energies agreed within 0.13 meV per atom in nine of ten, but about one magnetic run in fifty ended in another state."}, "notes": ["The values with spin–orbit coupling rest on a further run, with no atom moved. All the others leave it out.", "The hull is built from a list of measured and predicted phases of these elements, in the same method. Most of those were relaxed by a learned potential and then loosely by DFT, which in a few left the potential's cell as it was.", "In our tests the cohesive energies of 22 transition metals missed by 0.4 eV per atom on average, and a compound carries its elements' errors in proportion.", "The formation energy leaves out zero-point energy, which matters with so much hydrogen.", "The cohesive energy is relative to free atoms, and not to free molecules.", "An organic compound can lie far above the hull and still keep, since its bonds change only over high barriers.", "A label such as H1 counts that element's sites, in the structure's order.", "Our list of phases has no other structure of this formula, so none was compared.", "In a crystal of molecules, the gap in r²SCAN+rVV10 was typically 35 to 45% narrower than by G₀W₀ in our tests.", "With spin–orbit coupling a gap in r²SCAN+rVV10 is usually too narrow, so it needn't be nearer the real one than the gap without."], "structure": {"cell": {"a": 3.891, "b": 8.312, "c": 10.11, "alpha": 89.06, "beta": 81.56, "gamma": 78.19}, "sites": [["N", "2i", 0.0379, 0.8256, 0.1397], ["H", "2i", 0.0602, 0.5647, 0.8156], ["H", "2i", 0.1288, 0.3328, 0.9795], ["H", "2i", 0.1468, 0.4813, 0.3987], ["H", "2i", 0.1913, 0.9755, 0.272], ["Pt", "1a", 0, 0, 0], ["C", "2i", 0.0013, 0.5527, 0.2061], ["C", "2i", 0.0355, 0.3215, 0.8851], ["C", "2i", 0.1106, 0.5791, 0.327], ["C", "2i", 0.1369, 0.8549, 0.2576], ["C", "2i", 0.1702, 0.7335, 0.353], ["Br", "2i", 0.2839, 0.7815, 0.5216], ["Cl", "2i", 0.371, 0.8169, 0.8457]], "relaxed_in": "r²SCAN+rVV10", "before_relaxation": {"source": "a measured one from the Crystallography Open Database", "space_group": "P-1", "cell": {"a": 3.967, "b": 8.333, "c": 10.178, "alpha": 89.13, "beta": 82.34, "gamma": 78.44}, "sites": [["N", "2i", 0.0341, 0.8287, 0.1389], ["H", "2i", 0.0501, 0.5497, 0.8135], ["H", "2i", 0.1044, 0.3402, 0.9666], ["H", "2i", 0.1511, 0.4955, 0.3882], ["H", "2i", 0.188, 0.96, 0.2757], ["Pt", "1a", 0, 0, 0], ["C", "2i", 0.002, 0.5531, 0.2059], ["C", "2i", 0.031, 0.3209, 0.8841], ["C", "2i", 0.114, 0.581, 0.3257], ["C", "2i", 0.1379, 0.8563, 0.2578], ["C", "2i", 0.171, 0.7352, 0.3525], ["Br", "2i", 0.2921, 0.7822, 0.5188], ["Cl", "2i", 0.3638, 0.8187, 0.8488]]}}, "values": {"formation_energy_eV_per_atom": -0.094, "energy_above_hull_meV_per_atom": 287, "cohesive_energy_eV_per_atom": 4.78, "band_gap_eV": 2.24, "gap_is_direct": false, "least_direct_gap_eV": 2.27, "density_g_per_cm3": 3.05, "volume_Å3_per_atom": 12.66, "magnetic_order": "none", "formation_energy_with_spin_orbit_eV_per_atom": -0.091, "band_gap_with_spin_orbit_eV": 1.96, "least_direct_gap_with_spin_orbit_eV": 1.98, "dimensions_of_bonding": 0, "is_polar": false, "nearest_neighbours_Å": {"H–C": 1.08, "N–C": 1.35, "C–C": 1.38, "C–Br": 1.89, "N–Pt": 2.01, "Pt–Cl": 2.31}, "neighbours": {"N": "2 C at 1.35 Å (120° apart) and 1 Pt at 2.01 Å", "H1, H2, H3 and H4": "1 C at 1.08 Å", "Pt": "2 N at 2.01 Å (180° apart) and 2 Cl at 2.31 Å [PtN₂Cl₂ square]", "C1 and C3": "1 H at 1.08 Å and 2 C at 1.38 to 1.39 Å (C–C–C 118 to 119°)", "C2 and C4": "1 H at 1.08 Å, 1 N at 1.35 Å and 1 C at 1.38 Å (N–C–C 120 to 122°)", "C5": "2 C at 1.38 and 1.39 Å (120° apart) and 1 Br at 1.89 Å", "Br": "1 C at 1.89 Å", "Cl": "1 Pt at 2.31 Å"}, "shortest_distances_of_other_pairs_Å": {"Pt–Pt": 3.89}, "lowest_mixture_of_other_formulas": [{"formula": "C", "share_of_atoms": 0.4}, {"formula": "NH4Cl", "space_group": "P-43m", "share_of_atoms": 0.24, "formation_energy_eV_per_atom": -0.706, "structure_is_from": "the Materials Project"}, {"formula": "(NH4)2PtBr6", "space_group": "Fm-3m", "share_of_atoms": 0.227, "formation_energy_eV_per_atom": -0.554, "structure_is_by_analogy": true}, {"formula": "(NH4)2PtCl6", "space_group": "P2_1/c", "share_of_atoms": 0.113, "formation_energy_eV_per_atom": -0.754, "structure_is_by_analogy": true}, {"formula": "Pt", "share_of_atoms": 0.02}], "energy_above_that_mixture_meV_per_atom": 287}, "measured": ["Measured at 150 K: a = 3.967 Å, b = 8.333 Å, c = 10.178 Å, α = 89.13°, β = 82.34° and γ = 78.44° (Journal of the American Chemical Society, 2005; COD 4100143). The relaxed volume is 3.1% smaller. In the measured cell, the relaxed fractional coordinates put every atom but H within 0.05 Å of its measured place, and every H within 0.18 Å. A measured place of H is often rough, above all where it was found with X-rays, which hardly see H and put it too near the atom that it is bonded to.", "Measured: volume 13.07 Å³/atom (150 K, diffraction)."], "notes_on_the_results": {"notes": ["DFT reaches this structure both by itself and after a learned potential has taken the relaxation's first steps. No distortion of lower symmetry was looked for, except any that an order of spins or orbitals brings, so the crystal may be unstable against one.", "The strongest bonds, judged by their lengths, form separate PtC₁₀N₂H₈Br₂Cl₂ groups, and the shortest contact between those is H–H at 2.19 Å. Between atoms other than H it is Br–Cl at 3.37 Å.", "The formation energy is relative to N₂ molecules, H₂ molecules, fcc Pt, graphite, solid Br₂ and Cl₂ molecules.", "No moments survive from a start with parallel spins.", "The band gap is indirect, from the zone-boundary point k = (0.5, 0.5, 0) to a point near k = (0.42, −0.05, 0.25). The least direct gap lies at the zone-boundary point k = (0.5, 0, 0). Here k is in the reciprocal axes of the conventional cell."]}, "run_times": {"relaxation_and_ground_state": ["The learned potential PET-MAD, first guess at the structure, which DFT may not use (25 atoms): 24 s on 4 vCPUs (AMD EPYC).", "r²SCAN+rVV10 single point, 2 runs (25 atoms, 36 k-points, spin-polarised): 8 to 9 s each on 16 vCPUs (AMD EPYC).", "r²SCAN+rVV10 single point (25 atoms, 20 k-points): 11 s on 4 vCPUs (AMD EPYC).", "r²SCAN+rVV10 relaxation, 4 runs (25 atoms): from 8 s (36 k-points, 2 steps) to 20 s (160 k-points, 2 steps) on 16 vCPUs (AMD EPYC), summing to 59 s.", "r²SCAN+rVV10 single point with band energies, 3 runs (25 atoms, 36 k-points): from 7 s (bands at 15 k-points) to 8 s (bands at 45 k-points) on 16 vCPUs (AMD EPYC), summing to 23 s.", "r²SCAN+rVV10+SOC single point with band energies, 2 runs (25 atoms, 20 k-points): 11 s (bands at 13 k-points) and 14 s (with a search for the band edges over many further k-points) on 16 vCPUs (AMD EPYC).", "Together these used 35 vCPU-minutes."]}}